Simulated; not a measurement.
{"formula": "BaTi8O16", "space_group": "C2/c", "property": "refractive index and optical absorption", "method": {"name": "r²SCAN+U by independent particles, moved to HSE06's gap, without excitons, local fields, phonons or spin–orbit coupling", "program": "dft"}, "notes": ["HSE06 can hold up moments and open a false gap in a compound that is really a metal, as many with one d electron or a mixed valence are.", "The remaining notes are on the crystal's structure and ground state.", "r²SCAN+U can choose the wrong magnetic order, or give one to a crystal that really has none.", "A U can give moments to a compound with one d electron that really has none, as it does the metal SrVO₃, and VO₂, whose ions really pair."], "caution": "Some of these results are doubtful; see the notes after them.", "values": {"refractive_index_at_589_nm": null, "onset_of_direct_absorption_at_1_per_μm_eV": null}, "structure": {"cell": {"a": 20.043, "b": 5.958, "c": 14.206, "beta": 133.7}, "sites": [["Ba", "4e", 0, 0.1285, 0.25], ["Ti", "8f", 0.0867, 0.3678, 0.0758], ["Ti", "8f", 0.0937, 0.1208, 0.5907], ["Ti", "8f", 0.2311, 0.3754, 0.8902], ["Ti", "8f", 0.2442, 0.1246, 0.3981], ["O", "8f", 0.0234, 0.1273, 0.9493], ["O", "8f", 0.0251, 0.378, 0.4537], ["O", "8f", 0.1421, 0.1386, 0.2143], ["O", "8f", 0.1473, 0.3877, 0.7112], ["O", "8f", 0.1791, 0.3727, 0.4091], ["O", "8f", 0.1801, 0.1222, 0.9072], ["O", "8f", 0.1903, 0.1223, 0.5872], ["O", "8f", 0.1928, 0.371, 0.0934]], "relaxed_in": "r²SCAN+U (U = 1.4 eV on Ti)", "starting_structure": "a calculated one from the Materials Project"}, "ground_state": {"method": "r²SCAN+U", "program": "dft", "energy_above_hull_meV_per_atom": 3, "magnetic_order": "antiferromagnetic"}, "notes_on_the_results": {"notes": ["The DFT code lacked the memory to interpolate this spectrum, and summed it over its coarse mesh of k-points alone, so its values can be far off.", "The DFT code lacked the memory to interpolate between k-points, and summed over this coarse mesh's own, so these values can be far off. So none of the figures in these notes is given as a value.", "Optical spectrum by independent particles, in the DFT code with r²SCAN+U, without excitons, local fields, phonons or spin–orbit coupling. Every transition is moved up by 0.66 eV, which makes the least direct gap 1.31 eV, as in HSE06. That is also its band gap, to within 0.02 eV.", "The transition across r²SCAN+U's least direct gap is forbidden or nearly so: its Kane energy 2|p|²/m is under 0.01 eV. No transition at that point up to 3.0 eV higher has a mean Kane energy of 1 eV.", "Averaged over polarisations, absorption reaches 1 per μm (10⁴ cm⁻¹) at 1.34 eV, which is 0.05 eV above the band gap of 1.29 eV, and 10 per μm at 1.54 eV. At 589 nm (2.10 eV) it is 16 per μm.", "The polarisations' onsets lie close together: their spread, from where one reaches 1 per μm to where all do, is 0.08 eV.", "Up to 8 eV, the mean ε₂ has peaks of 3.2 at 1.6 eV and 7.0 at 5.3 eV.", "With the ions held, the mean permittivity is 5.64 in the static limit, for a long-wave index of 2.38 and a birefringence of 0.433. At 589 nm the mean refractive index is 1.88 (1.93 along b, 1.97 at 65° from a and 2.16 at 21° from c), with a birefringence of 0.225. That photon's energy lies above the direct gap, so the index there is the real part of a complex one, and can change fast with the wavelength. The mean index doesn't rise from 656 nm to 486, where it is 2.27 and 2.00, so it has no Abbe number.", "Sunlight (AM1.5G) offers 36.0 mA/cm² above the band gap of 1.29 eV, of which a film 500 nm thick on a mirror, with no reflection at its front, absorbs 32.8. With only the radiative loss of a perfect absorber with that gap, the film's efficiency would be 30.0%.", "The shift exceeds the gap that it corrects, so the strength of the absorption near the edge is uncertain. In a magnet one shift for all transitions is crude, and those within an ion's own shell, which colour many such crystals, are missing.", "The remaining notes are on the crystal's structure and ground state.", "The crystal's relaxation began in space group C2 with 50 atoms in the primitive cell, and ended within 0.03 Å of the higher symmetry of space group C2/c."], "on_the_method": {"known_error": "Our tests don't cover a spectrum that fails its checks."}}, "run_times": {"this_property": ["HSE06 single point with band energies (100 atoms, 6 k-points, bands at 3 k-points, spin-polarised): 13 min on 32 vCPUs (AMD EPYC).", "r²SCAN+U single point with independent-particle optics, 2 runs (100 atoms, 40 k-points, spin-polarised): 29 min (1 k-point for the optics, 303 empty bands) and 63 min (453 empty bands) on 32 vCPUs (AMD EPYC).", "Together these used 56 vCPU-hours."]}}